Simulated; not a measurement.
{"formula": "Ce5Fe2B6", "space_group": "R-3m", "property": "plasma frequency and Fermi velocity", "method": {"name": "r²SCAN", "program": "The DFT code and BoltzTraP2 26.3.1", "known_error": "In our tests on 28 metals, its plasma frequencies missed the measured ones by 13% in the median and were mostly too high, most of all in the magnets Fe and FeSn, at 1.7 and 2.6 times the measured."}, "notes": ["BoltzTraP2 interpolated the bands from 290 irreducible k-points. The sums over the Fermi surface are at 300 K, without spin–orbit coupling. The plasma frequency is Drude's, unscreened. All electrons are taken to have one mean free path λ, which isn't calculated. Correlations that make electrons heavier are left out.", "These are the figures of the magnetic order that is given, and can change much with that order.", "Where Ce's 4f states lie at the Fermi level, their correlation can make the real velocity and plasma frequency far lower.", "The remaining notes are on the crystal's structure and ground state.", "r²SCAN leaves the 4f electron of trivalent Ce at the Fermi level, which can make an insulator a metal. A partly filled 4f shell has several states in r²SCAN, and a calculation can end in one that is up to 0.1 eV per atom above the lowest.", "r²SCAN can give a metal moments that are too large, or that the real one lacks, and can choose the wrong order."], "caution": "The crystal's structure or ground state is in some doubt; see the notes after the results.", "structure": {"cell": {"a": 5.317, "c": 24.791}, "sites": [["Ce", "3a", 0, 0, 0], ["Ce", "6c", 0, 0, 0.2507], ["Ce", "6c", 0, 0, 0.4165], ["Fe", "6c", 0, 0, 0.1185], ["B", "18g", 0.3321, 0, 0.5]], "relaxed_in": "r²SCAN", "starting_structure": "a calculated one from the Materials Project"}, "values": {"plasma_frequency_eV": 1.38, "rms_fermi_velocity_1e5_m_per_s": 1.07, "resistivity_times_mean_free_path_1e-16_ohm_m2": 31.7, "lowest_plasma_frequency_eV": 0.69, "highest_plasma_frequency_eV": 1.62, "resistivity_times_mean_free_path_along_best_axis_1e-16_ohm_m2": 23.6, "resistivity_times_mean_free_path_along_worst_axis_1e-16_ohm_m2": 103, "spin_polarisation_of_current_percent": 22}, "ground_state": {"method": "r²SCAN", "program": "dft", "energy_above_hull_meV_per_atom": 0, "magnetic_order": "ferrimagnetic", "kind_of_order_is_decided_in_this_method": false}, "notes_on_the_results": {"notes": ["The plasma frequency is 1.62 eV in the ab plane and 0.69 along c, with a root mean square of 1.38.", "The resistivity times λ is 23.6 × 10⁻¹⁶ Ω m² in the ab plane and 103 along c, with a harmonic mean of 31.7.", "The mean plasma frequency is 1.08 eV for the majority spin and 0.87 eV for the minority spin, which add in squares. In these sums the two spins have 0.46 and 0.55 states per eV and atom, with root-mean-square velocities of 1.23 and 0.90 × 10⁵ m/s. With one relaxation time, the current's spin polarisation is 22%, in favour of the majority spin.", "The remaining notes are on the crystal's structure and ground state.", "The magnetic order is undecided, since most of the net moment is that of Ce spins, alone or in chains or layers, on which the other spins' couplings largely cancel, and no order was obtained that differs only in that these alternate.", "In its magnetic order, a distortion shifts atoms by up to 0.02 Å, which is averaged out in the structure that is given."]}, "run_times": {"this_property": ["r²SCAN single point with band energies, 5 runs (13 atoms, 500 k-points, spin-polarised): from 2.9 min (bands at 48 k-points) to 5.8 min (bands at 320 k-points) on 16 vCPUs (AMD EPYC), summing to 19 min.", "BoltzTraP2, band interpolation and Boltzmann transport, 3 runs (13 atoms, 20 bands): from 7 s (48 irreducible k-points) to 7 s (290 irreducible k-points) on 4 vCPUs (AMD EPYC), summing to 21 s.", "Together these used 5.1 vCPU-hours."]}}